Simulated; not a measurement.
{"formula": "CeNi2Sb2", "space_group": "P4/nmm", "property": "plasma frequency and Fermi velocity", "method": {"name": "r²SCAN", "program": "The DFT code and BoltzTraP2 26.3.1", "known_error": "In our tests on 28 metals, its plasma frequencies missed the measured ones by 13% in the median and were mostly too high, most of all in the magnets Fe and FeSn, at 1.7 and 2.6 times the measured."}, "notes": ["BoltzTraP2 interpolated the bands from 7830 irreducible k-points. The sums over the Fermi surface are at 300 K, without spin–orbit coupling, averaged over magnetic domains. The plasma frequency is Drude's, unscreened. All electrons are taken to have one mean free path λ, which isn't calculated. Correlations that make electrons heavier are left out.", "These are the figures of the magnetic order that is given, and can change much with that order.", "Where Ce's 4f states lie at the Fermi level, their correlation can make the real velocity and plasma frequency far lower.", "The remaining notes are on the crystal's structure and ground state.", "r²SCAN leaves the 4f electron of trivalent Ce at the Fermi level, which can make an insulator a metal. A partly filled 4f shell has several states in r²SCAN, and a calculation can end in one that is up to 0.1 eV per atom above the lowest.", "r²SCAN can give a metal moments that are too large, or that the real one lacks, and can choose the wrong order."], "caution": "The crystal's structure or ground state is in some doubt; see the notes after the results.", "structure": {"origin_choice": 2, "cell": {"a": 4.48, "c": 9.905}, "sites": [["Ce", "2c", 0.25, 0.25, 0.2387], ["Ni", "2a", 0.75, 0.25, 0], ["Ni", "2c", 0.25, 0.25, 0.6206], ["Sb", "2b", 0.75, 0.25, 0.5], ["Sb", "2c", 0.25, 0.25, 0.8733]], "relaxed_in": "r²SCAN", "starting_structure": "a calculated one from the Materials Project"}, "values": {"plasma_frequency_eV": 3.1, "rms_fermi_velocity_1e5_m_per_s": 4.01, "resistivity_times_mean_free_path_1e-16_ohm_m2": 21.4, "lowest_plasma_frequency_eV": 2.44, "highest_plasma_frequency_eV": 3.39, "resistivity_times_mean_free_path_along_best_axis_1e-16_ohm_m2": 17.8, "resistivity_times_mean_free_path_along_worst_axis_1e-16_ohm_m2": 36.0}, "ground_state": {"method": "r²SCAN", "program": "dft", "energy_above_hull_meV_per_atom": 0, "magnetic_order": "antiferromagnetic", "kind_of_order_is_decided_in_this_method": false}, "notes_on_the_results": {"notes": ["The plasma frequency is 3.39 eV in the ab plane and 2.44 along c, with a root mean square of 3.10. On their own k-mesh, these sums have 0.46 states per eV and atom at the Fermi level.", "The resistivity times λ is 17.8 × 10⁻¹⁶ Ω m² in the ab plane and 36.0 along c, with a harmonic mean of 21.4.", "The remaining notes are on the crystal's structure and ground state.", "The magnetic order is undecided, since the lowest states are too close to rank with confidence.", "In its magnetic order, a distortion strains the crystal by up to 0.5% and shifts atoms by up to 0.02 Å, which is averaged out in the structure that is given."]}, "run_times": {"this_property": ["r²SCAN single point with band energies, 45 runs (20 atoms, 216 k-points, spin-polarised): from 2.8 min (bands at 59 k-points) to 25 min (bands at 340 k-points) on 16 vCPUs (AMD EPYC), summing to 6.7 h.", "BoltzTraP2, band interpolation and Boltzmann transport, 5 runs (20 atoms, 26 bands): from 3 s (154 irreducible k-points) to 29 s (2,745 irreducible k-points) on 4 vCPUs (AMD EPYC), summing to 48 s.", "BoltzTraP2, band interpolation and Boltzmann transport (20 atoms, 26 bands, 7,830 irreducible k-points): 4.3 min on 32 vCPUs (AMD EPYC).", "Together these used 110 vCPU-hours."]}}